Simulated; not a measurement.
{"formula": "Mg2MnN3", "space_group": "Cmc2_1", "property": "relaxed structure and formation energy", "method": {"name": "r²SCAN", "program": "dft", "known_error": "On compounds other than oxides and halides in our tests, it missed measured formation enthalpies by 0.06 eV per atom and volumes by 1.6% on average. Its competing phases and elements may have used any of our builds. Put on one zero, their energies agreed within 0.13 meV per atom in nine of ten, but about one magnetic run in fifty ended in another state."}, "notes": ["A learned potential took the relaxation's first steps, and DFT finished it. No distortion of lower symmetry was looked for, except any that an order of spins or orbitals brings, so the crystal may be unstable against one.", "The hull is built from a list of measured and predicted phases of these elements, in the same method. Most of those were relaxed by a learned potential and then loosely by DFT, which in a few left the potential's cell as it was.", "In our tests the cohesive energies of 22 transition metals missed by 0.4 eV per atom on average, and a compound carries its elements' errors in proportion.", "A label such as N1 counts that element's sites, in the structure's order.", "The formation energy is relative to hcp Mg, antiferromagnetic δ-Mn (lower in r²SCAN than its usual form) and N₂ molecules.", "Our list of phases has no other structure of this formula, so none was compared.", "The relaxed crystal is itself among the listed phases, one from the Materials Project.", "Its gap is called direct or indirect in the zone of the magnetic cell, which is twice as large as the crystal's primitive cell and folds its bands.", "r²SCAN can choose the wrong magnetic order, or give one to a crystal that really has none."], "caution": "Some of these results are doubtful; see the notes after them.", "values": {"formation_energy_eV_per_atom": -0.716, "energy_above_hull_meV_per_atom": 110, "cohesive_energy_eV_per_atom": 4.22, "band_gap_eV": 0.68, "gap_is_direct": false, "least_direct_gap_eV": 0.73, "density_g_per_cm3": 3.45, "volume_Å3_per_atom": 11.69, "magnetic_order": "antiferromagnetic", "kind_of_order_is_decided_in_this_method": false, "net_moment_μB_per_formula_unit": 0.0, "dimensions_of_bonding": 3, "is_polar": true, "nearest_neighbours_Å": {"Mn–N": 1.74, "Mg–N": 2.07}, "neighbours": {"Mg": "5 N (4 at 2.07 to 2.13 and 1 at 2.80 Å) [distorted MgN₅ trigonal bipyramid]", "Mn": "4 N (2 at 1.74, 1 at 1.81 and 1 at 1.83 Å) [MnN₄ tetrahedron, angles 104 to 114°]", "N1": "2 Mn at 1.81 and 1.83 Å (118° apart) and 2 Mg at 2.09 Å", "N2": "1 Mn at 1.74 Å and 4 Mg (3 at 2.07 to 2.13 and 1 at 2.80 Å)"}, "shortest_distances_of_other_pairs_Å": {"Mg–Mn": 3.06, "Mn–Mn": 3.11, "Mg–Mg": 3.14}, "lowest_mixture_of_other_formulas": [{"formula": "MgMnN2", "space_group": "R-3m", "share_of_atoms": 0.667, "formation_energy_eV_per_atom": -0.854, "structure_is_from": "the Materials Project"}, {"formula": "Mg3N2", "space_group": "Ia-3", "share_of_atoms": 0.278, "formation_energy_eV_per_atom": -0.922, "structure_is_from": "the Materials Project"}, {"formula": "N2", "space_group": "Pa-3", "share_of_atoms": 0.056, "formation_energy_eV_per_atom": -0.016, "structure_is_from": "the Materials Project"}], "energy_above_that_mixture_meV_per_atom": 110}, "structure": {"cell": {"a": 9.894, "b": 5.77, "c": 4.913}, "sites": [["Mg", "8b", 0.1635, 0.1692, 0], ["Mn", "4a", 0, 0.3344, 0.4911], ["N", "4a", 0, 0.372, 0.1222], ["N", "8b", 0.1478, 0.1852, 0.5686]], "relaxed_in": "r²SCAN", "before_relaxation": {"source": "a calculated one from the Materials Project", "space_group": "Cmc2_1", "cell": {"a": 9.973, "b": 5.814, "c": 4.966}, "sites": [["Mg", "8b", 0.1633, 0.1725, 0], ["Mn", "4a", 0, 0.332, 0.4904], ["N", "4a", 0, 0.3755, 0.124], ["N", "8b", 0.148, 0.182, 0.5689]]}}, "notes_on_the_results": {"notes": ["Through its 5 N, Mg shares edges with 4 Mg and 1 Mn, and corners with 5 Mg (Mg–N–Mg 102 to 171°) and 4 Mn. Through its 4 N, Mn shares edges with 2 Mg, and corners with 8 Mg and 2 Mn (Mn–N–Mn 118°).", "The magnetic order is undecided, since the lowest states are too close to rank with confidence.", "The gap depends on the order: in r²SCAN and on the same k-points, another state, with a net moment of 2.0 μB per formula unit, has a gap that is 0.28 eV narrower.", "Without a U, the gap in r²SCAN of a compound with moments on an open d shell can be several times too narrow."]}, "run_times": {"relaxation_and_ground_state": ["r²SCAN single point, 10 runs (12 atoms): from 9 s (120 k-points, light settings) to 27 s (256 k-points, spin-polarised) on 4 vCPUs (AMD EPYC), summing to 3.0 min.", "r²SCAN single point, 15 runs (spin-polarised): from 10 s (24 atoms, 80 k-points, light settings) to 36 s (48 atoms, 64 k-points, light settings) on 16 vCPUs (AMD EPYC), summing to 4.1 min.", "r²SCAN relaxation (12 atoms, 120 k-points, spin-polarised, 6 steps): 11 s on 16 vCPUs (AMD EPYC).", "r²SCAN single point with band energies, 2 runs (24 atoms, 128 k-points, spin-polarised): 23 s (bands at 20 k-points) and 60 s (bands at 150 k-points) on 16 vCPUs (AMD EPYC).", "Together these used 1.7 vCPU-hours."]}}